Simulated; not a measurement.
{"formula": "PoF4", "space_group": "I4_1/amd", "property": "spin–orbit splittings at the band edges", "method": {"name": "r²SCAN with spin–orbit coupling", "program": "dft", "known_error": "In our tests on 11 semiconductors with no atom heavier than tellurium, r²SCAN's split-off energies were typically 5% under the measured ones (in Carrier and Wei, arXiv:cond-mat/0403409), while its gaps are usually too narrow, and its spin splittings have had only one test against measurement (Sakano et al., arXiv:1205.3005)."}, "notes": ["The bands, and so the gap, were made self-consistent with spin–orbit coupling, with no atom moved.", "The crystal has an inversion, which with time reversal keeps every level twofold, so no band's spins are split.", "Coordinates of k are in the reciprocal axes of the conventional cell.", "The remaining notes are on the crystal's structure and ground state.", "Nearly all the compounds of Po from which the hull is built are copies of like elements' compounds, so a missing competing phase is likelier than usual.", "Without spin–orbit coupling, the gap in r²SCAN of a compound of Pb, Bi or Po can be far wider than the real one, as it is in PbTe and Bi₂Te₃.", "With spin–orbit coupling a gap in r²SCAN is usually too narrow, so it needn't be nearer the real one than the gap without."], "structure": {"origin_choice": 2, "cell": {"a": 6.955, "c": 5.887}, "sites": [["Po", "4a", 0, 0.75, 0.125], ["F", "16h", 0, 0.062, 0.1939]], "relaxed_in": "r²SCAN", "starting_structure": "a guess, made by putting other elements into another crystal's structure, with its cell estimated from like compounds, by learned potentials and a fit to DFT's volumes"}, "values": {"r²SCAN_gap_without_the_coupling_eV": 4.77, "r²SCAN_gap_with_the_coupling_eV": 3.76, "valence_top_at": "near k = (0.27, 0.27, 0)", "conduction_bottom_at": "near k = (0, 0, 0.17)", "valence_spin_splitting_meV": 0, "valence_spin_splitting_coefficient_α_eV_Å": 0, "conduction_spin_splitting_meV": 0, "conduction_spin_splitting_coefficient_α_eV_Å": 0}, "ground_state": {"method": "r²SCAN", "program": "dft", "energy_above_hull_meV_per_atom": 51, "magnetic_order": "none"}, "notes_on_the_results": {"notes": ["Without the coupling, neither edge is a threefold level that lies clear of the other bands, so no split-off energy is given.", "The remaining notes are on the crystal's structure and ground state.", "The crystal lies 51 meV per atom above another structure of this formula, one built by analogy with a form of ZrF₄, in space group P2_1/c."]}, "run_times": {"this_property": ["r²SCAN+SOC single point with band energies (10 atoms, 4×4×4 k-mesh, with a search for the band edges over many further k-points): 50 s on 16 vCPUs (Intel Xeon)."]}}